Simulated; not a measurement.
{"formula": "AgGa2AsSe2", "space_group": "I-4m2", "property": "point defect", "of": {"defect": "F on Se's site"}, "method": {"name": "r²SCAN+rVV10 supercell at one k-point, searched from several starting structures in PBEsol, corrected for its size, and set against HSE06's band edges", "program": "VASP 6.6.1, with our DFT code for the band edges and the permittivity, and pydefect 0.10.1 for the correction", "known_error": "Twenty donors' levels were 0.15 eV from measured ones on average, but the seven deeper than 0.1 eV were 0.4 off and the worst 1.4; formation energies were 0.5 eV off for Schottky and Frenkel pairs, nearly all in halides, and a like calculation of neutral oxygen vacancies was 0.8 eV off."}, "notes": ["Charges from +1 to −1 were calculated, in a supercell of 54 atoms whose images lie 11.9 Å apart. There, at one mean-value k-point, away from Γ, VASP relaxed eleven defect structures with PBEsol, and then, with r²SCAN+rVV10, the best at each charge that the defect held. A relaxation stops, often at its first step in the second functional, once it is predicted to gain under 4 meV more in the first or 8 meV in the second, and that gain is counted. One that runs out of steps may have up to 50 meV left. The size correction (after Kumagai and Oba) uses a static permittivity of 9.8 to 11.4 by axis, from our DFT code's perturbation theory with r²SCAN. That functional gives this crystal a direct gap of only 0.40 eV, so the permittivity is a rough one, from a coarse k-mesh that avoids the points of high symmetry.", "F₂ is taken as no richer than at 1000 K and 1 bar, and all else is at 0 K.", "Only the nearest neighbours are listed, so longer bonds may be left out.", "The remaining notes are on the crystal's structure and ground state.", "r²SCAN+rVV10 puts Cu's and Ag's filled d levels too high, so such a compound's gap is typically 0.6 to 1.1 eV too narrow, and can close."], "values": {"host_band_gap_eV": 0.92, "stable_charges": [1, -1], "transition_levels": [{"charges": "+1/-1", "above_valence_band_eV": 0.41, "below_conduction_band_eV": 0.5}], "formation_energy_with_fermi_level_at_valence_band_top_eV": {"+1": 1.25, "-1": 2.07}, "formation_energy_with_fermi_level_in_mid_gap_eV": 1.62, "growth_for_these_energies": {"favours_the_defect": "most", "chemical_potentials_from_elements_at_0_K_eV": {"F": -3.67, "Se": -0.65}, "in_equilibrium_with": ["the phases into which the crystal would decompose, in its place", "elemental Ag", "solid AgGaSe₂ from the Materials Project", "solid GaF₃ from the Materials Project", "solid Ga₂Se₃ from the Materials Project"]}}, "structure": {"cell": {"a": 3.963, "c": 18.236}, "sites": [["Ag", "2a", 0, 0, 0], ["Ga", "4e", 0, 0, 0.3273], ["As", "2c", 0, 0.5, 0.25], ["Se", "4f", 0, 0.5, 0.5946]], "relaxed_in": "r²SCAN+rVV10", "starting_structure": "a calculated one, made by putting other elements into a structure from the Materials Project or the Crystallography Open Database and relaxing it with the learned potential PET-OMat"}, "ground_state": {"method": "r²SCAN+rVV10", "program": "our DFT code", "energy_above_hull_meV_per_atom": 24, "magnetic_order": "none"}, "notes_on_the_results": {"notes": ["Aligned by the mean electrostatic potential, HSE06's valence-band top lies 0.29 eV below r²SCAN+rVV10's, and its conduction-band bottom 0.28 eV above r²SCAN+rVV10's, whose gap is 0.34 eV with the supercell's settings. Unless it is said below, a deep level stays put while those edges move, so its depth changes by that edge's shift.", "The level (+1/−1) takes more than one electron at once (negative U), and there the charge 0 lies 0.36 eV higher by a hydrogen-like estimate.", "At a charge of +1, it has 2 Ga at 2.02 Å, where Se had 2 Ga at 2.44 Å and 2 Ag at 2.63 Å (of which 2 Ag are now 3.72 to 3.87 Å away), and lies 0.9 Å off the site. At a charge of −1, it has 1 Ga at 1.82 Å and 2 Ag at 2.60 to 2.73 Å, where Se had 2 Ga at 2.44 Å and 2 Ag at 2.63 Å (of which 1 Ga is now 2.81 Å away), and lies 0.9 Å off the site, and 2 Ag atoms have moved 1.2 Å off their sites.", "These energies put the crystal 24 meV per atom above its competing phases of other formulas, which is within the functional's error, so it is taken as level with them, which narrows the chemical potentials' range or fixes them."]}, "run_times": {"this_property": ["Our DFT code, r²SCAN single point, 2 runs (6 atoms): 11 s (256 k-points) and 16 s (64 k-points) on 4 vCPUs.", "Our DFT code, r²SCAN single point with band energies, 4 runs (6 atoms): from 9 s (243 k-points, bands at 3 k-points) to 15 s (243 k-points, bands at 87 k-points) on 4 vCPUs, summing to 43 s.", "Our DFT code, HSE06 single point, 2 runs (6 atoms, 147 k-points): 32 to 40 s each on 16 vCPUs (AMD EPYC).", "Our DFT code, r²SCAN DFPT permittivity and Born charges with their ground state (6 atoms, 64 k-points): 4.3 min on 4 vCPUs (AMD EPYC).", "Our DFT code, r²SCAN DFPT Γ-point phonons with their ground state (6 atoms, 64 k-points): 12 min on 4 vCPUs (AMD EPYC).", "pydefect, finite-size charge corrections, 10 runs: 2 to 4 s each on 4 vCPUs (AMD EPYC), summing to 34 s.", "Its runs, timed or not, include those on the perfect crystal, and any on an element, but not those behind its hull of competing phases."]}}